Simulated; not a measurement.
{"material": "amorphous SiO₂/largely crystalline HfO₂ with an oxide layer of 75% Sc and 25% Ba", "family": "dipole layers between amorphous silica and largely crystalline hafnia", "design": {"dopant": "Ba", "codopant": "Sc", "share": 75}, "added_cations_1e14_per_cm2": {"Ba": 1.81, "Sc": 5.44}, "method": "Learned potentials made this structure. NEP89 quenched the two films, and PET-MAD relaxed them, and then, with every mass set to 25 u, melted the middle of the stack at 5000 K, held it at 3200 K for 4.5 ps, cooled it to 1400 K in 9 ps and then to 100 K, and relaxed it. r²SCAN at 500 eV (PAW, Γ point, dipole correction) then relaxed it for up to 12 steps, towards 0.12 eV/Å. Atoms tagged 0 stayed where the potentials put them, and those tagged 2 moved as one body. The undoped stacks' and crystalline oxides' values were calculated beforehand in the DFT code, with the same PAW files. A threshold shift is the vacuum step of a blank, which is the same stack with a layer of HfO₂, less this stack's.", "check_against_measurements": "This method missed its check: for six elements, differences between mean shifts were 0.32 V off, where 0.25 was allowed and predicting no change gives 0.44. That supports a large change's direction, and not its size. The other quantities are unchecked. No measured shift was compared for Ba. Measured with Sc alone, in other stacks: −0.05 V for a whole film of its oxide, with fixed charge taken out (Adachi et al., ECS Transactions 11(4), 157, 2007).", "limits": "There is no silicon channel, gate metal or fixed charge, and the layer was put at the interface by hand. The potentials have no explicit long-range electrostatics. PET-MAD's energies favour large dipoles more than r²SCAN's do, so it probably exaggerates differences between layers. The slab's free faces can set its gap. The melt's height is fixed by an assumed volume for each oxide, which the added thickness mostly repeats.", "note": "This is one small glass. Its step scatters from glass to glass by 0.6 to 1.2 V, depending on the layer, so only the mean of many is a prediction. A state's shares are as the DFT code divides it among the atoms, and another division would give other shares.", "zero_of_the_shifts": "The blank only adds HfO₂ to HfO₂, which should shift nothing, yet its vacuum step lies 0.26 ± 0.05 V from that of the stack with no layer, for an unknown cause. So the zero of these shifts is unsure by about that much, and those from the blank were mostly more negative than the measured ones.", "threshold_shift_of_all_cells_V": {"mean": -0.555, "standard_error": 0.081, "cells": 128, "mean_from_the_stack_with_no_layer": -0.291}, "r2SCAN": {"vacuum_step_hafnia_less_silica_eV": -1.166, "slab_gap_eV": 4.425, "highest_filled_state_shares": {"O": 0.95, "Si": 0.0, "Hf": 0.05, "Sc": 0.0, "Ba": 0.0}, "lowest_empty_state_shares": {"O": 0.36, "Si": 0.01, "Hf": 0.48, "Sc": 0.15, "Ba": 0.0}, "threshold_shift_V": -0.663, "largest_force_left_eV_per_angstrom": 0.102, "dopants": {"Ba": {"effective_coordination_number": 7.51, "oxygen_bond_angstrom": 2.843, "share_of_its_oxygens_on_Si": 0.39, "share_of_its_oxygens_on_Hf": 0.67}, "Sc": {"effective_coordination_number": 4.61, "oxygen_bond_angstrom": 2.049, "share_of_its_oxygens_on_Si": 0.56, "share_of_its_oxygens_on_Hf": 0.59}}, "Si_O_Si_bridges": 40, "oxygens_on_one_Si": 16, "O_O_bonds": 0}, "structure_from_the_learned_potentials": {"cell_angstrom": [10.5, 10.5, 29.0], "elements": "O O Si O O Si O O O O Si Si O Si O O Si Si Si O Si O O O Si Si O O O O Si Si O O O O Si O O O O O Si O Si Si O Si O O O O Si O O O O O O O O Si O Si Si Si O O Si O O O O O Hf O O O O O O Hf Hf Hf Hf O Hf Hf O O O O O O O Hf O Hf O O O O O O Hf O Hf Hf O O Hf O Hf O O O O O Hf Hf Hf O O Hf O O O Hf O O O Hf Hf O O Hf O O O O Hf Hf O O Sc Sc O O O O Sc O O O O Sc O Sc Sc O Ba Ba O", "tags": "1001110011011110011100101001010001101000000101000011000101100111111101012112212121111221111122222121122112221122212211111111222211122122121122221111111111111111111", "positions_angstrom": [[6.598, 5.58, 13.613], [4.109, 6.675, 7.463], [1.584, 4.051, 7.986], [9.36, 0.659, 11.59], [8.881, 3.697, 9.769], [9.935, 3.937, 13.738], [2.352, 7.379, 5.71], [8.678, 5.124, 7.604], [2.702, 2.001, 9.991], [6.003, 3.461, 10.882], [1.629, 8.667, 6.431], [9.152, 4.947, 10.792], [9.565, 8.579, 11.878], [1.648, 8.976, 9.602], [4.532, 2.192, 12.829], [1.655, 8.47, 8.057], [7.398, 9.168, 8.52], [5.539, 5.694, 14.845], [5.568, 2.044, 11.604], [9.977, 4.726, 12.271], [3.836, 0.393, 6.288], [2.869, 3.189, 7.518], [3.846, 4.375, 9.921], [0.127, 3.354, 7.822], [6.638, 6.33, 12.181], [7.943, 5.652, 6.24], [7.91, 9.407, 5.42], [0.23, 9.772, 9.805], [6.96, 10.434, 7.599], [1.804, 7.873, 10.782], [5.672, 6.67, 7.883], [6.789, 10.482, 5.978], [5.194, 10.15, 5.738], [2.943, 9.93, 9.915], [6.568, 5.456, 16.158], [5.534, 3.272, 6.645], [9.424, 9.762, 10.755], [0.074, 8.82, 5.943], [6.182, 8.06, 8.579], [6.534, 6.389, 6.552], [7.602, 4.289, 5.367], [2.514, 9.981, 6.036], [3.943, 3.288, 6.289], [5.034, 1.008, 10.418], [9.007, 8.393, 6.145], [0.823, 7.361, 14.794], [3.984, 0.674, 7.894], [2.973, 6.073, 6.457], [8.116, 2.613, 7.27], [3.692, 1.853, 5.534], [9.029, 2.627, 13.37], [1.459, 4.258, 9.588], [9.042, 3.619, 8.118], [3.614, 4.779, 5.635], [7.008, 1.477, 5.334], [7.735, 5.579, 11.277], [8.846, 6.849, 5.592], [6.767, 7.906, 12.452], [9.042, 4.825, 14.823], [8.65, 8.45, 7.744], [5.913, 5.393, 8.851], [3.688, 0.819, 9.501], [6.941, 1.416, 12.193], [8.43, 1.266, 12.768], [2.578, 3.554, 10.492], [5.328, 4.801, 10.251], [10.011, 6.144, 10.204], [5.249, 6.028, 11.362], [7.038, 2.917, 6.104], [8.007, 9.615, 9.946], [1.665, 5.462, 7.208], [6.665, 9.691, 19.573], [0.457, 5.98, 23.66], [7.157, 5.946, 19.762], [7.76, 7.977, 19.498], [8.098, 7.721, 21.651], [5.377, 0.726, 21.846], [6.268, 7.507, 17.964], [8.142, 2.469, 23.605], [3.935, 9.472, 20.016], [0.452, 2.48, 23.665], [8.058, 3.779, 16.333], [3.147, 7.702, 19.335], [5.616, 8.56, 16.349], [1.155, 2.447, 16.321], [0.45, 9.483, 23.666], [6.85, 4.22, 23.232], [8.182, 0.672, 19.506], [9.269, 9.424, 20.075], [3.81, 8.229, 17.481], [3.976, 2.402, 20.021], [9.709, 6.019, 19.999], [8.098, 4.218, 21.647], [8.142, 9.466, 23.611], [5.377, 4.226, 21.842], [1.6, 7.731, 23.237], [0.127, 0.728, 21.849], [3.004, 4.119, 19.254], [2.848, 7.737, 21.65], [1.627, 3.116, 18.139], [7.44, 8.19, 15.39], [8.098, 0.718, 21.653], [5.377, 7.729, 21.844], [9.307, 2.482, 19.965], [5.807, 5.531, 18.301], [0.125, 7.73, 21.85], [4.262, 2.476, 22.132], [6.848, 7.721, 23.235], [3.088, 2.23, 15.462], [7.114, 3.956, 18.166], [1.598, 0.73, 23.24], [8.147, 5.965, 23.606], [9.513, 2.475, 22.134], [4.278, 4.338, 17.833], [5.701, 2.474, 23.66], [2.893, 9.482, 23.61], [8.966, 0.334, 17.772], [2.306, 3.762, 12.028], [0.238, 6.696, 18.319], [5.009, 0.693, 19.436], [4.861, 1.291, 15.989], [9.326, 5.018, 17.605], [1.257, 0.564, 16.743], [8.552, 4.394, 19.502], [2.848, 4.229, 21.646], [2.898, 5.981, 23.601], [2.895, 2.484, 23.608], [9.515, 5.975, 22.133], [4.346, 4.677, 14.625], [8.376, 0.171, 14.007], [4.336, 6.015, 19.854], [9.511, 9.478, 22.137], [6.846, 0.721, 23.237], [6.583, 1.763, 19.206], [5.704, 5.974, 23.656], [4.265, 5.977, 22.128], [9.738, 7.63, 14.398], [0.127, 4.225, 21.848], [1.378, 8.408, 18.606], [4.029, 0.782, 17.703], [1.602, 4.228, 23.235], [4.26, 9.478, 22.135], [5.7, 9.474, 23.663], [2.848, 0.735, 21.653], [8.234, 8.679, 13.562], [0.365, 6.93, 11.751], [9.518, 2.42, 16.243], [6.367, 10.407, 16.581], [1.459, 6.624, 13.505], [4.935, 7.207, 14.954], [8.168, 0.707, 16.082], [0.52, 6.659, 16.257], [4.21, 9.977, 15.31], [1.726, 8.681, 14.981], [0.863, 3.503, 14.431], [8.732, 6.782, 16.028], [8.973, 7.69, 17.872], [3.16, 3.393, 13.743], [2.549, 9.566, 16.506], [6.734, 2.309, 15.811], [3.62, 8.277, 12.889], [1.199, 0.538, 19.391], [1.928, 5.89, 19.07]]}, "structure_after_r2SCAN": {"cell_angstrom": [10.5, 10.5, 29.0], "elements": "O O Si O O Si O O O O Si Si O Si O O Si Si Si O Si O O O Si Si O O O O Si Si O O O O Si O O O O O Si O Si Si O Si O O O O Si O O O O O O O O Si O Si Si Si O O Si O O O O O Hf O O O O O O Hf Hf Hf Hf O Hf Hf O O O O O O O Hf O Hf O O O O O O Hf O Hf Hf O O Hf O Hf O O O O O Hf Hf Hf O O Hf O O O Hf O O O Hf Hf O O Hf O O O O Hf Hf O O Sc Sc O O O O Sc O O O O Sc O Sc Sc O Ba Ba O", "tags": "1001110011011110011100101001010001101000000101000011000101100111111101012112212121111221111122222121122112221122212211111111222211122122121122221111111111111111111", "positions_angstrom": [[6.651, 5.47, 13.452], [4.109, 6.675, 7.463], [1.584, 4.051, 7.986], [9.442, 0.643, 11.497], [8.861, 3.642, 9.748], [9.935, 3.831, 13.606], [2.352, 7.379, 5.71], [8.678, 5.124, 7.604], [2.598, 1.895, 9.959], [6.095, 3.426, 10.892], [1.629, 8.667, 6.431], [9.143, 4.924, 10.711], [9.6, 8.525, 11.758], [1.676, 8.953, 9.591], [4.588, 2.092, 12.786], [1.655, 8.47, 8.057], [7.398, 9.168, 8.52], [5.576, 5.544, 14.668], [5.615, 1.99, 11.55], [9.954, 4.653, 12.167], [3.836, 0.393, 6.288], [2.869, 3.189, 7.518], [3.923, 4.138, 9.855], [0.127, 3.354, 7.822], [6.619, 6.281, 12.058], [7.943, 5.652, 6.24], [7.91, 9.407, 5.42], [0.279, 9.782, 9.752], [6.96, 10.434, 7.599], [1.803, 7.823, 10.734], [5.672, 6.67, 7.883], [6.789, 10.482, 5.978], [5.194, 10.15, 5.738], [2.998, 9.861, 9.918], [6.596, 5.299, 15.97], [5.534, 3.272, 6.645], [9.468, 9.74, 10.682], [0.074, 8.82, 5.943], [6.182, 8.06, 8.579], [6.534, 6.389, 6.552], [7.602, 4.289, 5.367], [2.514, 9.981, 6.036], [3.943, 3.288, 6.289], [5.028, 1.03, 10.342], [9.007, 8.393, 6.145], [0.858, 7.175, 14.612], [3.984, 0.674, 7.894], [2.973, 6.073, 6.457], [8.116, 2.613, 7.27], [3.692, 1.853, 5.534], [8.996, 2.543, 13.261], [1.506, 4.274, 9.579], [9.042, 3.619, 8.118], [3.614, 4.779, 5.635], [7.008, 1.477, 5.334], [7.736, 5.612, 11.128], [8.846, 6.849, 5.592], [6.726, 7.853, 12.334], [9.042, 4.699, 14.682], [8.65, 8.45, 7.744], [5.913, 5.393, 8.851], [3.669, 0.781, 9.485], [6.962, 1.265, 12.082], [8.452, 1.168, 12.656], [2.578, 3.456, 10.442], [5.349, 4.708, 10.213], [10.03, 6.093, 10.112], [5.2, 5.938, 11.31], [7.038, 2.917, 6.104], [8.022, 9.625, 9.928], [1.665, 5.462, 7.208], [6.635, 9.479, 19.357], [0.426, 5.782, 23.41], [7.158, 5.752, 19.532], [7.756, 7.781, 19.262], [8.066, 7.524, 21.401], [5.345, 0.528, 21.596], [6.272, 7.32, 17.738], [8.11, 2.272, 23.356], [3.908, 9.267, 19.769], [0.42, 2.282, 23.415], [8.038, 3.589, 16.13], [3.138, 7.502, 19.091], [5.627, 8.391, 16.14], [1.134, 2.249, 16.13], [0.418, 9.285, 23.416], [6.818, 4.023, 22.983], [8.133, 0.474, 19.266], [9.249, 9.223, 19.83], [3.826, 8.047, 17.25], [3.983, 2.21, 19.773], [9.705, 5.839, 19.77], [8.066, 4.021, 21.398], [8.11, 9.269, 23.362], [5.345, 4.028, 21.593], [1.568, 7.534, 22.987], [0.095, 0.53, 21.599], [3.001, 3.919, 19.014], [2.816, 7.539, 21.4], [1.618, 2.906, 17.939], [7.474, 8.032, 15.204], [8.066, 0.52, 21.403], [5.345, 7.531, 21.595], [9.256, 2.276, 19.72], [5.81, 5.347, 18.085], [0.093, 7.533, 21.6], [4.23, 2.279, 21.882], [6.816, 7.524, 22.986], [3.057, 2.043, 15.292], [7.112, 3.76, 17.953], [1.566, 0.533, 22.99], [8.115, 5.768, 23.356], [9.481, 2.278, 21.884], [4.285, 4.141, 17.609], [5.669, 2.276, 23.41], [2.861, 9.284, 23.36], [8.985, 0.114, 17.569], [2.316, 3.695, 11.966], [0.241, 6.496, 18.096], [4.964, 0.486, 19.178], [4.865, 1.111, 15.745], [9.345, 4.821, 17.399], [1.223, 0.372, 16.526], [8.558, 4.21, 19.262], [2.817, 4.031, 21.397], [2.866, 5.783, 23.351], [2.864, 2.286, 23.359], [9.483, 5.777, 21.884], [4.403, 4.503, 14.506], [8.429, 0.036, 13.853], [4.331, 5.823, 19.62], [9.479, 9.28, 21.888], [6.815, 0.523, 22.987], [6.542, 1.503, 18.781], [5.673, 5.777, 23.407], [4.233, 5.78, 21.878], [9.777, 7.421, 14.156], [0.095, 4.028, 21.599], [1.389, 8.212, 18.355], [3.99, 0.537, 17.438], [1.571, 4.031, 22.985], [4.229, 9.28, 21.886], [5.668, 9.276, 23.414], [2.816, 0.537, 21.404], [8.261, 8.55, 13.41], [0.38, 6.844, 11.678], [9.494, 2.236, 16.063], [6.358, 10.24, 16.348], [1.533, 6.427, 13.354], [4.95, 7.042, 14.762], [8.169, 0.536, 15.903], [0.542, 6.454, 16.048], [4.224, 9.798, 15.052], [1.718, 8.522, 14.79], [0.85, 3.37, 14.286], [8.743, 6.591, 15.812], [8.982, 7.491, 17.642], [3.158, 3.276, 13.655], [2.572, 9.409, 16.305], [6.729, 2.139, 15.578], [3.654, 8.21, 12.729], [1.121, 0.305, 19.138], [1.928, 5.688, 18.834]]}, "run_times": ["melt and quench of 2 cells with the learned potential PET-MAD, 64 runs (163 atoms): 2,089 to 5,390 s each on 4 vCPUs (AMD EPYC, Intel Xeon).", "r²SCAN relaxation, 128 runs (163 atoms): 116 to 1,160 s each on 16 vCPUs (AMD EPYC, Intel Xeon).", "HSE06 single point, 4 runs (163 atoms): 442 to 1,558 s each on 16 vCPUs (AMD EPYC, Intel Xeon)."]}